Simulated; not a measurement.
{"formula": "SrPdCuAs2", "space_group": "P4/nmm", "property": "orbital make-up of the electronic states", "method": {"name": "r²SCAN, with Löwdin's projections of the states", "program": "our DFT code", "known_error": "In our tests on 61 crystals, our DFT code and VASP agreed within 0.05 eV on a centre and 1 point on a share nine times in ten, but another choice of orbitals often changes a share by 10 to 60% of itself, and typically moves a centre by 0.1 eV, or by 0.3 for an early metal's d and 0.7 for a metal's p."}, "notes": ["Our DFT code projects the states on free atoms' orbitals, made orthogonal by Löwdin's method, and our own script averages over energy, so counts and shares are approximate.", "A shell's centre is the mean energy of the middle 80% of its filled states, over all its element's atoms, and its marks are the means around their 10% and 90% points. Its count includes its share of the bonds, so a formally empty shell has one too.", "Energies are from the Fermi level, and states are counted down to −12 eV, or −17 for As 4s and As 4p. A shell may have gaps between its marks, so its centre is a mean and needn't be a level. Weight in a distant band can pull a mark far out, and the centre too.", "Densities of states are of both spins, and are converged to about 5%, except beside narrow peaks and in dips. Those at the Fermi level are averaged over about 0.1 eV, so beside a steep edge they take in its tail.", "The rest of the states lies in shells that aren't named, such as most elements' outer s, or in no orbital, as between the atoms. Most metals' empty p shells aren't projected on, so their neighbours' counts and shares take in part of that weight.", "The empty d shell of Sr is projected on for the shares, and not for the counts.", "The d shell of Sr is wide enough to take in part of the neighbours' states, so its weight at the Fermi level can be too high."], "values": {"filled_shells": {"Pd 4d": {"electrons_per_atom": 9.2, "centre_eV": -3.69, "lower_mark_eV": -5.4, "upper_mark_eV": -1.8}, "Cu 3d": {"electrons_per_atom": 9.8, "centre_eV": -2.9, "lower_mark_eV": -4.0, "upper_mark_eV": -1.8}, "As 4s": {"electrons_per_atom": 1.7, "centre_eV": -11.18, "lower_mark_eV": -12.6, "upper_mark_eV": -5.0}, "As 4p": {"electrons_per_atom": 4.0, "centre_eV": -3.43, "lower_mark_eV": -5.8, "upper_mark_eV": -0.7}}, "states_at_the_fermi_level_per_eV_per_atom": 0.28, "mean_states_per_eV_per_atom_in_ranges_from_the_fermi_level": {"−1.5 to 0 eV": 0.51, "−0.3 to 0 eV": 0.33, "0 to 0.3 eV": 0.3, "0 to 1.5 eV": 0.25}, "shares_at_the_fermi_level_percent": {"As 4p": 52, "Pd 4d": 18, "Sr 4d": 11, "Cu 3d": 10, "As 4s": 3, "the rest": 6}, "states_at_the_fermi_level_per_eV_per_atom_of_its_element": {"Sr 4d": 0.15, "Pd 4d": 0.25, "Cu 3d": 0.14, "As 4s": 0.022, "As 4p": 0.37}}, "structure": {"origin_choice": 2, "cell": {"a": 4.371, "c": 10.187}, "sites": [["Sr", "2c", 0.25, 0.25, 0.2465], ["Pd", "2c", 0.25, 0.25, 0.6236], ["Cu", "2a", 0.75, 0.25, 0], ["As", "2b", 0.75, 0.25, 0.5], ["As", "2c", 0.25, 0.25, 0.8734]], "relaxed_in": "r²SCAN", "starting_structure": "a calculated one from the Open Quantum Materials Database"}, "ground_state": {"method": "r²SCAN", "program": "our DFT code", "energy_above_hull_meV_per_atom": 12, "magnetic_order": "none"}, "notes_on_the_results": {"notes": ["Within 1.5 eV of the Fermi level the density of states, per eV and atom and averaged over about 0.1 eV, is highest (0.68) at −1.25 eV. Within 1.5 eV of the Fermi level it is lowest (0.13) at +1.25 eV."]}, "run_times": {"this_property": ["Our DFT code, r²SCAN single point with density of states, 2 runs (10 atoms, 256 k-points, 1,575-point k-mesh for the density of states): 16 to 17 s each on 16 vCPUs (AMD EPYC).", "Of these, the runs added for the analysis of the shells (methods run: r²SCAN) used 4.5 vCPU-minutes.", "Of these, the runs added for the analysis of the Fermi level (methods run: r²SCAN) used 4.3 vCPU-minutes.", "A calculation may also rest on runs that weren't added for it."]}}